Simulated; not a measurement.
{"property": "core-level binding energies and their shifts (XPS)", "surface": "Mo(110), with half a layer of O in threefold hollows (2×1)", "species": "HfCp2Me2 (bis(cyclopentadienyl)dimethylhafnium), adsorbed whole. 1 of its C is bonded to 2 Mo of the surface.", "structure_from": "r²SCAN+rVV10 in our DFT code relaxed it, after a search with a learned potential. It's the lowest structure found in which the adsorbate stays whole, but the search also met a lower product of a reaction. In that functional it lies at -1.39 eV from the clean slab and the free adsorbate.", "series": ["Core levels after adsorption of compounds of Hf on Mo(110), with half a layer of O in threefold hollows (2×1), changing the ligands", "Core levels after adsorption of HfCp2Me2 on metals with adsorbed O, changing the metal, with its usual cover of O", "Core levels after adsorption of HfCp2Me2 on the metals, nitrides and oxides that meet in selective deposition, changing the surface"], "slab": "The slab was cut from the bulk crystal, with 4 atomic layers. The lowest 2 are held at the bulk's places. Here its cell has 64 Mo, 8 O, Hf, 12 C and 16 H in all, on 1.12 nm², which makes 0.89 of the added species per nm². The pattern of O is borrowed from W(110).", "definition": "A binding energy is the energy that takes one electron out of that atom's core shell, with the other electrons relaxed and the nuclei held, as in the main line of an X-ray photoelectron spectrum (XPS). It counts from the Fermi level. For a shift from a gas, the clean face's work function is added. A shift is this line less the other, so that a positive one is a higher binding energy. Its initial-state part is the change in the depth of the shell's Kohn–Sham level without a hole, and its final-state part is the rest, which is negative where the hole is better screened. Satellites, multiplets and vibrations are left out.", "method": "Plane-wave PAW DFT in VASP 6.6.1, in r²SCAN, RPBE and PBEsol, all on that one structure, with a cutoff of 450 eV, real-space projectors, Gaussian smearing of 0.15 eV, a Γ-centred 3×3 mesh, and the Coulomb kernel cut off across the vacuum. The PAW files are Mo_sv, O, Hf_sv_GW, C and H. Each energy is the difference of two self-consistent total energies, with and without the hole (ΔSCF). The hole is spherical and has no spin, and the rest of the core is frozen. The runs have no spin. The electron goes to the Fermi level. Our own classical correction, for a charge and its mirror image with the calculated dipole, takes out the repulsion of the hole's periodic images. Charges are Bader's, from critic2, and count the hole's own. They're only a rough guide to a shift, since a hole makes its atom's basin swell, and the border between two atoms of one element moves easily. So a species' gain of Bader electrons overstates what the hole draws from the slab, most of all where its atom is bonded to the surface. A bond here is a distance within about 0.4 Å of the sum of two covalent radii.", "scale": "The calculation gives only differences, so each functional is made to match one measured line of each element, which no shift depends on: Hf 4f7/2 at 14.2 eV from the Fermi level in hafnium (as given by the X-Ray Data Booklet); C 1s at 290.84 eV in CH4 gas (as given by Wang and Chong, 2025); Mo 3d5/2 at 227.9 eV from the Fermi level in molybdenum (as given by the X-Ray Data Booklet).", "known_errors": "Our lab check was on faces of metals, clean and with atoms or small molecules. r²SCAN missed 19 measured shifts of the substrate's own top atoms by 0.07 eV on average, or 20% of their mean size (RPBE by 0.06 eV and PBEsol by 0.06 eV), and by 0.1 at most, and had the right sign in 15 of the 15 of 0.2 eV or more. It missed 34 binding energies by 0.20 eV on average, or 0.05% (RPBE by 0.26 eV and PBEsol by 0.27 eV), and by 0.7 at most. In a change of those from one species or surface to another it missed by 0.29 eV, or 23% of the changes' mean size. That met our own marks. It had no case like this one, with such a species on this sort of substrate, so these values' errors may be larger. A transition metal's own line in a compound is less sure: r²SCAN missed 6 measured shifts of Ti, Cr, Fe and Co between gases by 0.45 eV on average, or 18% (HSE06 by 0.30 eV). The scale of Hf is set in a metallic crystal, and carries over to other materials less well. On such scales r²SCAN's binding energies of gases were off from measurements by -0.1 to +0.1 eV for Sn, -1.2 to -0.3 eV for Ti, -1.1 to -0.3 eV for Cr, +0.3 to +0.4 eV for Fe and +0.2 to +0.9 eV for Co (at most 0.3%), and no other element was tested. A distance between such a line and another element's has that error too, and shifts between like compounds should be surer. On the molecules by which we chose the PAW files, r²SCAN's shifts differed on average from those of all-electron PySCF, whose whole core relaxes, by 0.04 eV for Hf (2%; 3 molecules; 0.25 eV in the final-state part alone), 0.05 eV for C (1%; 10 molecules; 0.03 eV in the final-state part alone) and 0.17 eV for Mo (3%; 4 molecules; 0.04 eV in the final-state part alone). In tests on Al, Cu or Ru, a line moved by 0.02 eV on average and 0.07 at most with the holes twice as far apart, at the same coverage (6 holes, in PBEsol); by 0.01 eV on average and 0.02 at most with a finer k-mesh (6 holes, in PBEsol); by 0.04 eV on average and 0.14 at most with a cutoff of 600 eV and exact projectors (6 holes, in r²SCAN). At the top of a tall species the holes' distance moved one by 0.11 eV. No thicker slab of a metal was tested. No shift of a surface species from a free molecule was checked against measurements, and such a one also has the error of the face's vacuum level. The lines are for this coverage, and include the field of the species in the other cells. In three PBEsol tests outside metals, a quarter of the coverage moved a line by 0.14 to 0.37 eV, or 14 to 27% of the species' change to the vacuum level. A line also depends on its structure: bonds 0.02 Å shorter moved one molecule's Hf 4f by 0.22 eV.", "substrate": {"about": "Its own lines are of a hole in a supercell of 64 atoms of the bulk crystal, at the slab's calculated lattice. The scales' crystals have lattices of their own, so even a pure metal's line can differ a little from the one that sets its scale.", "binding_energy_eV": {"Mo 3d5/2": {"r²SCAN": 227.9, "RPBE": 227.9, "PBEsol": 227.9}}, "clean_face's_work_function_eV": {"r²SCAN": 5.09, "RPBE": 4.9, "PBEsol": 5.16}, "work_function_with_the_species_in_r²SCAN_eV": 3.21}, "lines": [{"line": "Hf 4f7/2", "atom": "Hf1", "which_is": "Hf in HfCp2Me2, bonded to 12 C", "atoms_like_it_with_itself": 1, "bond_lengths_ang": {"C": "2.24 to 2.52"}, "height_over_the_clean_face's_outermost_heavy_atom_ang": 3.3, "binding_energy_eV": {"r²SCAN": 15.92, "RPBE": 15.76, "PBEsol": 15.63}, "shifts": [{"from": "free HfCp2Me2's Hf bonded to 12 C", "eV": {"r²SCAN": 0.05, "RPBE": -0.12, "PBEsol": 0.0}, "initial-state_part_in_r²SCAN_eV": 2.38, "final-state_part_in_r²SCAN_eV": -2.33}], "in_r²SCAN": {"bader_charge_without_and_with_the_hole_e": [2.1, 1.8], "species'_gain_of_bader_electrons_with_the_hole": 0.92, "correction_for_the_hole's_images_already_included_eV": -0.01}}, {"line": "C 1s", "atom": "C2", "which_is": "C in HfCp2Me2, bonded to 3 H and Hf, and to 2 Mo of the surface", "atoms_like_it_with_itself": 1, "bond_lengths_ang": {"H": [1.09, 1.1, 1.11], "Hf": [2.39], "surface Mo": [2.33, 2.57]}, "height_over_the_clean_face's_outermost_heavy_atom_ang": 1.0, "binding_energy_eV": {"r²SCAN": 284.52, "RPBE": 284.57, "PBEsol": 284.57}, "shifts": [{"from": "free HfCp2Me2's C bonded to 3 H and Hf", "eV": {"r²SCAN": 1.18, "RPBE": 1.07, "PBEsol": 1.16}, "initial-state_part_in_r²SCAN_eV": 3.57, "final-state_part_in_r²SCAN_eV": -2.39}], "in_r²SCAN": {"bader_charge_without_and_with_the_hole_e": [-0.62, -1.36], "species'_gain_of_bader_electrons_with_the_hole": 0.6, "correction_for_the_hole's_images_already_included_eV": -0.01}}, {"line": "C 1s", "atom": "C3", "which_is": "C in HfCp2Me2, bonded to H, 2 C and Hf", "atoms_like_it_with_itself": 10, "bond_lengths_ang": {"H": [1.08], "C": [1.41, 1.42], "Hf": [2.49]}, "height_over_the_clean_face's_outermost_heavy_atom_ang": 4.4, "doubt": "With a hole in every cell the work function is under 2 eV, so the species probably draws too many electrons. In one such test, putting the holes twice as far apart cut those by 30%, and the line by 0.11 eV. The hole draws much of an electron from the slab, although it lies over 4 Å above the surface. That state may be weak in a spectrum, whose main line would then lie higher.", "binding_energy_eV": {"r²SCAN": 285.39, "RPBE": 285.34, "PBEsol": 285.34}, "shifts": [{"from": "free HfCp2Me2's C bonded to H, 2 C and Hf", "eV": {"r²SCAN": 0.34, "RPBE": 0.19, "PBEsol": 0.27}, "initial-state_part_in_r²SCAN_eV": 1.83, "final-state_part_in_r²SCAN_eV": -1.49}], "in_r²SCAN": {"bader_charge_without_and_with_the_hole_e": [-0.23, -1.28], "species'_gain_of_bader_electrons_with_the_hole": 0.75, "range_of_the_like_atoms'_initial-state_shifts_from_this_one_eV": [-0.21, 0.07], "correction_for_the_hole's_images_already_included_eV": -0.07}}, {"line": "C 1s", "atom": "C4", "which_is": "C in HfCp2Me2, bonded to 3 H and Hf", "atoms_like_it_with_itself": 1, "bond_lengths_ang": {"H": [1.1, 1.1, 1.1], "Hf": [2.24]}, "height_over_the_clean_face's_outermost_heavy_atom_ang": 3.2, "doubt": "With a hole in every cell the work function is under 2 eV, so the species probably draws too many electrons. In one such test, putting the holes twice as far apart cut those by 30%, and the line by 0.11 eV.", "binding_energy_eV": {"r²SCAN": 283.65, "RPBE": 283.71, "PBEsol": 283.64}, "shifts": [{"from": "free HfCp2Me2's C bonded to 3 H and Hf", "eV": {"r²SCAN": 0.32, "RPBE": 0.2, "PBEsol": 0.23}, "initial-state_part_in_r²SCAN_eV": 1.82, "final-state_part_in_r²SCAN_eV": -1.5}], "in_r²SCAN": {"bader_charge_without_and_with_the_hole_e": [-0.52, -1.22], "species'_gain_of_bader_electrons_with_the_hole": 0.61, "correction_for_the_hole's_images_already_included_eV": -0.07}}, {"line": "Mo 3d5/2", "atom": "Mo5", "which_is": "surface Mo bonded to 2 O and 10 Mo, and to C of the species", "atoms_like_it_with_itself": 1, "bond_lengths_ang": {"O": [2.05, 2.09], "Mo": "2.58 to 3.18", "species C": [2.57]}, "height_over_the_clean_face's_outermost_heavy_atom_ang": -1.1, "binding_energy_eV": {"r²SCAN": 228.34, "RPBE": 228.3, "PBEsol": 228.3}, "shifts": [{"from": "the substrate's own line", "eV": {"r²SCAN": 0.45, "RPBE": 0.4, "PBEsol": 0.4}, "initial-state_part_in_r²SCAN_eV": 0.52, "final-state_part_in_r²SCAN_eV": -0.07}], "in_r²SCAN": {"bader_charge_without_and_with_the_hole_e": [0.68, 0.21], "correction_for_the_hole's_images_already_included_eV": 0.0}}, {"line": "Mo 3d5/2", "atom": "Mo6", "which_is": "surface Mo bonded to O and 10 Mo, and to C of the species", "atoms_like_it_with_itself": 1, "bond_lengths_ang": {"O": [2.09], "Mo": "2.58 to 3.21", "species C": [2.33]}, "height_over_the_clean_face's_outermost_heavy_atom_ang": -1.1, "binding_energy_eV": {"r²SCAN": 228.13, "RPBE": 228.08, "PBEsol": 228.08}, "shifts": [{"from": "the substrate's own line", "eV": {"r²SCAN": 0.23, "RPBE": 0.18, "PBEsol": 0.18}, "initial-state_part_in_r²SCAN_eV": 0.34, "final-state_part_in_r²SCAN_eV": -0.11}], "in_r²SCAN": {"bader_charge_without_and_with_the_hole_e": [0.53, 0.07], "correction_for_the_hole's_images_already_included_eV": 0.0}}], "agreement_of_the_functionals": {"shifts_whose_sign_they_agree_on": 5, "shifts_whose_sign_they_disagree_on": 0, "other_shifts_within_0.1_eV_of_zero_in_one_or_more": 1, "their_mean_span": "0.11 eV, or 26% of the shifts' mean size"}, "clean_face's_top_atoms'_binding_energies_in_r²SCAN_eV": ["Mo bonded to 2 O and 10 Mo, 1.1 Å deep: 228.29", "Mo bonded to O and 10 Mo, 1.2 Å deep: 228.05", "Mo bonded to 14 Mo, 3.4 Å deep: 228.01"], "structure": {"about": "In Å, with z along the outward normal. The atoms with lines are numbered, and the rest of the species and the slab's nearest atoms follow.", "cell_ang": [[10.891, 0.0, 0.0], [-3.63, 10.268, 0.0], [0.0, 0.0, 24.0]], "atoms": ["Hf1 0.00 0.00 0.00", "C2 0.08 -0.11 -2.39", "C3 -2.24 -0.42 1.01", "C4 -0.99 2.00 -0.13", "Mo5 -1.43 -0.39 -4.44", "Mo6 1.15 -0.37 -4.43", "C 1.69 1.50 1.06", "C 1.64 0.29 1.80", "C 2.15 -0.75 0.98", "C 2.50 -0.18 -0.27", "C 2.20 1.20 -0.23", "H 1.37 2.47 1.40", "H 1.32 0.19 2.82", "H 2.27 -1.78 1.25", "H 2.90 -0.71 -1.13", "H 2.33 1.90 -1.04", "C -0.72 -2.14 1.03", "C -1.27 -1.08 1.81", "C -2.27 -1.06 -0.25", "C -1.34 -2.13 -0.23", "H 0.03 -2.85 1.36", "H -1.02 -0.85 2.83", "H -2.83 0.43 1.31", "H -2.89 -0.77 -1.09", "H -1.15 -2.80 -1.06", "H 0.57 0.84 -2.15", "H -1.01 -0.14 -2.22", "H 0.61 -1.02 -2.05", "H -1.26 2.46 0.83", "H -1.92 1.91 -0.71", "H -0.34 2.72 -0.65", "O -2.88 0.53 -3.32", "O -1.98 -2.08 -3.33", "O 2.65 0.54 -3.30", "O 3.49 -2.04 -3.32", "Mo 2.06 -2.86 -4.52", "O 1.68 3.07 -3.33", "Mo -2.36 2.16 -4.47", "Mo 0.34 -1.65 -6.72", "Mo -2.38 -1.67 -6.68", "Mo -0.56 0.90 -6.71", "Mo -0.55 -3.00 -4.48", "Mo 2.18 0.91 -6.67", "Mo 0.24 2.31 -4.56", "Mo 4.01 -0.41 -4.47", "Mo -4.29 -0.29 -4.53", "O -1.06 -4.61 -3.33", "Mo -3.39 -2.86 -4.54", "Mo -3.27 0.90 -6.67", "Mo 3.09 2.14 -4.47", "Mo 3.07 -1.65 -6.67", "O -3.78 3.10 -3.33"]}, "run_times": ["the ground state of a slab in VASP, in PBEsol and then RPBE and then r²SCAN (101 atoms): 2,900 s on 16 vCPUs (AMD EPYC).", "a core hole of a slab in VASP, in PBEsol and then RPBE and then r²SCAN, 6 runs (101 atoms): 2,916 to 6,667 s each on 16 vCPUs (AMD EPYC)."]}